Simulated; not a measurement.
{"material": "amorphous Zr₀.₈Sc₀.₂O₁.₁₆N₀.₅ on GaN", "family": "amorphous insulators on GaN and silicon carbide", "design": {"channel": "GaN", "host": "Zr", "guest": "Sc", "share": 0.2, "nitrogen": 0.3}, "what": "one cell of amorphous Zr₀.₈Sc₀.₂O₁.₁₆N₀.₅", "formula": "Sc8Zr32N20O46", "method": "Quenched from the melt with the learned potential PET-MAD, which also gave the vibrations, and relaxed with its cell in r²SCAN (our DFT code). The gap with vibrations is from one snapshot, so its difference from the gap at rest is noisy. A gap is at Γ. It passes over one filled level for every 20 anions, and up to as many empty ones that are spread over fewer than ten atoms. The optical permittivity is from r²SCAN in VASP.", "check_against_measurements": {"summary": "Barriers for holes were compared with 18 photoemission values from three groups, mostly of simple oxides on GaN. A change of insulator within one group's values was 0.63 eV off, against 1.03 eV for predicting no change, but among the metal oxides alone it was hardly better than predicting no change. Barriers for electrons failed the same check (1.6 eV off, no better than no change), and oxynitrides, the interface's own dipole and the other properties are unchecked.", "properties": {"barrier for holes": {"bar": "missed, with an error in a change of 0.63 eV, where 0.5 was allowed and predicting no change gives 1.03", "least_change_taken_as_resolved": "0.65 eV"}}, "failed": {"barrier for electrons": "an error in a change of 1.63 eV, against a bar of 0.50 and 1.60 for predicting no change"}}, "known_limit": "Against 12 measured cases on GaN and SiC, ten of this method's conduction edges were within about 0.8 eV, as often high as low. MgO's was about 3 eV too low, and that of an oxide of Al and Ti 1.5 eV too high. So a change in the barrier for electrons between insulators was no better than predicting none.", "caveats": ["By our own rule, a cell is partly crystallised if its cations' strongest Bragg peak is over half a perfect crystal's. Glassy ones have 0.15 to 0.4 of it, and some lie between.", "The hybrid's gaps of these glasses can miss those of real films by about 2 eV either way. Silica's is 9.9 eV against a measured 8.9 (Afanas'ev and Stesmans, 2000), and MgO's barriers on GaN are 2.3 eV for holes and 0.1 for electrons, against a measured 1.2 and 2.8 (Supardan and colleagues, 2019)."], "quench_ps": 13.8, "partly_crystallised": false, "density_g_cm3": 4.883, "optical_permittivity_zz": 5.453, "gap_ev": {"r2scan": 3.008, "hse06": 3.807, "dielectric_dependent_pbe0": 4.028, "dielectric_dependent_pbe0_with_vibrations": 3.768}, "cations": {"Sc": {"anions_around": 5.75, "median_bond_angstrom": 2.118}, "Zr": {"anions_around": 5.844, "median_bond_angstrom": 2.136}}, "largest_force_left_ev_angstrom": 0.031, "structure_from_learned_potential": {"lattice_angstrom": [[11.336, 0.0, 0.0], [0.0, 11.336, 0.0], [0.0, 0.0, 11.336]], "sites_fractional": [["Sc", 0.4511, 0.1242, 0.1619], ["O", 0.3722, 0.6356, 0.4552], ["O", 0.5077, 0.7559, 0.911], ["Zr", 0.8289, 0.8876, 0.7919], ["Zr", 0.0872, 0.3373, 0.2892], ["O", 0.2418, 0.2235, 0.2658], ["N", 0.1724, 0.1255, 0.9814], ["Zr", 0.2316, 0.7929, 0.0793], ["O", 0.4741, 0.8464, 0.4151], ["O", 0.7084, 0.5584, 0.924], ["O", 0.0784, 0.609, 0.7752], ["O", 0.9776, 0.9823, 0.8446], ["O", 0.8379, 0.4697, 0.7481], ["N", 0.2731, 0.2195, 0.5317], ["Zr", 0.8999, 0.0983, 0.3675], ["Sc", 0.558, 0.828, 0.7554], ["Zr", 0.3846, 0.0954, 0.6423], ["O", 0.993, 0.7237, 0.4207], ["Sc", 0.2887, 0.589, 0.3114], ["Zr", 0.9546, 0.1384, 0.7273], ["N", 0.9662, 0.4729, 0.2694], ["Sc", 0.53, 0.588, 0.8654], ["Zr", 0.543, 0.4009, 0.146], ["Zr", 0.3521, 0.1967, 0.9117], ["O", 0.2832, 0.9833, 0.5169], ["O", 0.2641, 0.4859, 0.6479], ["O", 0.6391, 0.3794, 0.2982], ["Zr", 0.914, 0.6225, 0.8317], ["N", 0.6624, 0.9241, 0.8781], ["O", 0.0495, 0.2437, 0.4331], ["N", 0.1915, 0.7644, 0.6202], ["O", 0.4885, 0.2038, 0.3183], ["Zr", 0.0435, 0.6781, 0.5866], ["Zr", 0.5722, 0.3039, 0.6898], ["N", 0.8715, 0.7684, 0.9323], ["Zr", 0.6463, 0.2424, 0.4101], ["O", 0.4054, 0.7977, 0.1189], ["N", 0.9172, 0.0724, 0.552], ["N", 0.0852, 0.0155, 0.3461], ["Zr", 0.7933, 0.3899, 0.9178], ["Sc", 0.3911, 0.883, 0.2751], ["O", 0.2271, 0.7758, 0.2855], ["Sc", 0.804, 0.3888, 0.2211], ["Zr", 0.6972, 0.9007, 0.2998], ["Zr", 0.3506, 0.2988, 0.39], ["Zr", 0.4173, 0.5263, 0.5921], ["O", 0.0055, 0.299, 0.659], ["Zr", 0.8739, 0.4096, 0.5887], ["N", 0.9352, 0.712, 0.1741], ["N", 0.8941, 0.7383, 0.6802], ["Zr", 0.1477, 0.0753, 0.1765], ["Zr", 0.7291, 0.0503, 0.5855], ["Zr", 0.7715, 0.6613, 0.0658], ["O", 0.7122, 0.3406, 0.0724], ["Zr", 0.0386, 0.8437, 0.2932], ["O", 0.2328, 0.3429, 0.9133], ["N", 0.4238, 0.2903, 0.0624], ["O", 0.7394, 0.5572, 0.2054], ["O", 0.6687, 0.2792, 0.8402], ["O", 0.529, 0.4718, 0.725], ["N", 0.7835, 0.0857, 0.757], ["O", 0.2166, 0.4337, 0.3931], ["N", 0.9266, 0.5036, 0.9924], ["N", 0.0838, 0.9099, 0.1118], ["N", 0.733, 0.7615, 0.402], ["O", 0.0204, 0.2148, 0.1637], ["N", 0.4229, 0.2385, 0.7551], ["O", 0.7065, 0.8846, 0.6395], ["O", 0.2112, 0.6151, 0.1097], ["Zr", 0.1356, 0.0891, 0.5095], ["N", 0.8751, 0.9445, 0.2595], ["O", 0.3355, 0.5629, 0.8867], ["Zr", 0.2441, 0.6818, 0.7819], ["Zr", 0.1603, 0.9847, 0.8598], ["O", 0.8239, 0.2618, 0.342], ["O", 0.7317, 0.2931, 0.5696], ["O", 0.8011, 0.549, 0.501], ["O", 0.5144, 0.073, 0.9957], ["O", 0.4985, 0.5237, 0.0336], ["O", 0.3897, 0.4671, 0.2345], ["O", 0.1247, 0.0704, 0.6945], ["O", 0.4556, 0.9258, 0.6529], ["O", 0.9327, 0.2628, 0.8915], ["O", 0.6345, 0.6762, 0.7073], ["Zr", 0.3134, 0.4618, 0.03], ["Zr", 0.7439, 0.7084, 0.574], ["O", 0.409, 0.6929, 0.6872], ["N", 0.7129, 0.0663, 0.3995], ["O", 0.809, 0.0588, 0.0321], ["N", 0.7042, 0.8221, 0.118], ["Zr", 0.029, 0.5613, 0.1255], ["O", 0.5402, 0.9709, 0.2089], ["Zr", 0.6887, 0.1003, 0.9155], ["Zr", 0.555, 0.8814, 0.0331], ["Zr", 0.3577, 0.8154, 0.5473], ["Sc", 0.8496, 0.6332, 0.3349], ["N", 0.2202, 0.8167, 0.9014], ["O", 0.4845, 0.3747, 0.5082], ["O", 0.0288, 0.4996, 0.5486], ["O", 0.324, 0.0415, 0.8103], ["Sc", 0.1512, 0.3716, 0.5747], ["O", 0.1494, 0.4041, 0.1159], ["O", 0.5586, 0.1452, 0.5797], ["Zr", 0.889, 0.9046, 0.0765], ["Zr", 0.08, 0.28, 0.9929], ["O", 0.3138, 0.0131, 0.173]]}, "structure_after_r2scan": {"lattice_angstrom": [[11.342, 0.234, 0.029], [0.234, 11.334, -0.174], [0.029, -0.174, 11.37]], "sites_fractional": [["Sc", 0.4281, 0.1254, 0.1714], ["O", 0.3634, 0.6285, 0.4586], ["O", 0.5109, 0.757, 0.9123], ["Zr", 0.8278, 0.8882, 0.7928], ["Zr", 0.0918, 0.3434, 0.2886], ["O", 0.2579, 0.2058, 0.2633], ["N", 0.1723, 0.1239, 0.9823], ["Zr", 0.2399, 0.797, 0.0779], ["O", 0.4685, 0.8273, 0.4159], ["O", 0.7135, 0.5631, 0.9256], ["O", 0.0776, 0.61, 0.7745], ["O", 0.9755, 0.9818, 0.8403], ["O", 0.8379, 0.4654, 0.7444], ["N", 0.2738, 0.2149, 0.5386], ["Zr", 0.8993, 0.1079, 0.3689], ["Sc", 0.5563, 0.8278, 0.7573], ["Zr", 0.3893, 0.0922, 0.6429], ["O", 0.0078, 0.7207, 0.4164], ["Sc", 0.2861, 0.592, 0.31], ["Zr", 0.9478, 0.1404, 0.7298], ["N", 0.9692, 0.477, 0.2672], ["Sc", 0.5307, 0.5869, 0.8662], ["Zr", 0.5416, 0.3917, 0.144], ["Zr", 0.3525, 0.1879, 0.9157], ["O", 0.2809, 0.9787, 0.5144], ["O", 0.2643, 0.483, 0.6489], ["O", 0.635, 0.3861, 0.298], ["Zr", 0.911, 0.6193, 0.8284], ["N", 0.6582, 0.9256, 0.8788], ["O", 0.0564, 0.2473, 0.4296], ["N", 0.1869, 0.7645, 0.6255], ["O", 0.4934, 0.209, 0.3144], ["Zr", 0.0434, 0.677, 0.5857], ["Zr", 0.5769, 0.2992, 0.6995], ["N", 0.8701, 0.7696, 0.9309], ["Zr", 0.6431, 0.255, 0.4148], ["O", 0.4149, 0.7863, 0.1226], ["N", 0.9152, 0.0759, 0.5489], ["N", 0.0824, 0.0177, 0.3449], ["Zr", 0.796, 0.3924, 0.92], ["Sc", 0.3925, 0.8764, 0.2775], ["O", 0.2284, 0.7751, 0.283], ["Sc", 0.802, 0.3972, 0.2297], ["Zr", 0.7006, 0.9106, 0.2976], ["Zr", 0.3491, 0.2891, 0.3988], ["Zr", 0.4156, 0.5234, 0.5931], ["O", 0.0031, 0.2952, 0.6538], ["Zr", 0.8714, 0.408, 0.5806], ["N", 0.9343, 0.7152, 0.1738], ["N", 0.8902, 0.7348, 0.6793], ["Zr", 0.1441, 0.071, 0.1746], ["Zr", 0.7293, 0.0468, 0.5808], ["Zr", 0.7749, 0.6662, 0.0694], ["O", 0.7221, 0.3464, 0.0771], ["Zr", 0.0378, 0.8457, 0.2914], ["O", 0.2345, 0.3404, 0.9158], ["N", 0.4215, 0.284, 0.0665], ["O", 0.7439, 0.5675, 0.2094], ["O", 0.67, 0.2838, 0.8498], ["O", 0.5278, 0.468, 0.725], ["N", 0.7765, 0.0862, 0.7553], ["O", 0.2242, 0.4283, 0.3896], ["N", 0.9346, 0.5025, 0.988], ["N", 0.0802, 0.9079, 0.1122], ["N", 0.7444, 0.7781, 0.4041], ["O", 0.0239, 0.2211, 0.1645], ["N", 0.4336, 0.2262, 0.765], ["O", 0.7052, 0.8852, 0.6435], ["O", 0.2086, 0.6199, 0.1004], ["Zr", 0.1342, 0.0892, 0.5105], ["N", 0.8752, 0.9523, 0.2557], ["O", 0.3386, 0.5654, 0.8871], ["Zr", 0.2414, 0.6799, 0.7826], ["Zr", 0.159, 0.9839, 0.8549], ["O", 0.8249, 0.2794, 0.3611], ["O", 0.7254, 0.2994, 0.5772], ["O", 0.803, 0.5516, 0.493], ["O", 0.5018, 0.0688, 0.0011], ["O", 0.5045, 0.5034, 0.0194], ["O", 0.3897, 0.4842, 0.216], ["O", 0.1171, 0.0709, 0.6932], ["O", 0.4561, 0.9202, 0.6483], ["O", 0.9381, 0.263, 0.8889], ["O", 0.6323, 0.6743, 0.702], ["Zr", 0.3178, 0.4641, 0.0279], ["Zr", 0.741, 0.7112, 0.5713], ["O", 0.4056, 0.69, 0.6884], ["N", 0.7137, 0.0781, 0.397], ["O", 0.8047, 0.0614, 0.0252], ["N", 0.7052, 0.8296, 0.1177], ["Zr", 0.033, 0.5618, 0.122], ["O", 0.5319, 0.9728, 0.217], ["Zr", 0.6779, 0.1014, 0.9162], ["Zr", 0.5509, 0.8839, 0.0368], ["Zr", 0.3528, 0.8101, 0.5488], ["Sc", 0.8574, 0.6402, 0.3347], ["N", 0.224, 0.8193, 0.902], ["O", 0.4842, 0.3682, 0.5059], ["O", 0.0278, 0.4966, 0.5484], ["O", 0.319, 0.0392, 0.8031], ["Sc", 0.1484, 0.3689, 0.5824], ["O", 0.1566, 0.4045, 0.1217], ["O", 0.5602, 0.1432, 0.58], ["Zr", 0.8894, 0.9084, 0.0739], ["Zr", 0.0823, 0.2833, 0.9946], ["O", 0.3052, 0.9915, 0.1604]]}, "run_times": ["r²SCAN and HSE06 on the channel's crystal in our DFT code (4 atoms): 11 s on 16 vCPUs (Intel Xeon).", "melt, quench and vibrations of the glass with PET-MAD, 6 runs (106 atoms): 1,430 to 2,281 s each on 4 vCPUs (AMD EPYC, Intel Xeon).", "r²SCAN relaxation of the glass in our DFT code, 6 runs (106 atoms): 239 to 864 s each on 16 vCPUs (Intel Xeon).", "levels of the glass in our DFT code, once with HSE06 and twice with dielectric-dependent PBE0, 6 runs (106 atoms): 340 to 555 s each on 16 vCPUs (Intel Xeon).", "melt and quench of the insulator on the channel with PET-MAD, 10 runs (282 atoms): 1,358 to 2,262 s each on 16 vCPUs (AMD EPYC).", "r²SCAN relaxation of the stack in our DFT code, 10 runs (372 atoms): 387 to 664 s each on 16 vCPUs (Intel Xeon)."]}